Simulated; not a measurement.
{"formula": "GeNb2O6", "space_group": "Cc", "property": "Pockels effect", "method": {"name": "r²SCAN perturbation theory for χ⁽²⁾, the Raman tensors, the Born charges and the vibrations at Γ, in a clamped cell at 0 K and at low optical frequency", "program": "The DFT code, with our own scripts for combining those by Veithen, Gonze and Ghosez's formula", "known_error": "In our tests on ten bulk crystals with gaps over 1.5 eV in r²SCAN, a main entry was typically 16% from the measured one and 0.6 to 1.3 times it, but three or four times off against films of AlN and GaN, and other entries were rougher."}, "notes": ["r is in Voigt's notation, with x, y and z along a, b and c. Symmetry gives the entries that aren't listed, and all change sign in the inverted crystal.", "Each largest value is over all polarisations of the light and directions of the field. The field's sense, which isn't given, is the one that makes r positive, and its parts' signs follow that.", "A field E changes the refractive index n by −n³rE/2.", "The electrons' and the ions' parts are given for the six largest entries only.", "The remaining notes are on the crystal's structure and ground state.", "The gap in r²SCAN is typically 20 to 30% too narrow, by our tests."], "structure": {"cell": {"a": 16.862, "b": 4.876, "c": 5.574, "beta": 89.99}, "sites": [["Ge", "4a", 0, 0.1895, 0], ["Nb", "4a", 0.1627, 0.2457, 0.3805], ["Nb", "4a", 0.3255, 0.2567, 0.0232], ["O", "4a", 0.0599, 0.077, 0.2946], ["O", "4a", 0.1321, 0.4588, 0.6309], ["O", "4a", 0.2083, 0.0612, 0.0457], ["O", "4a", 0.2713, 0.4371, 0.3423], ["O", "4a", 0.3483, 0.0415, 0.7598], ["O", "4a", 0.4213, 0.4253, 0.0756]], "relaxed_in": "r²SCAN", "starting_structure": "a guess, made by putting other elements into another crystal's structure, and relaxing or resizing it with learned potentials"}, "values": {"largest_r_pm_per_V": 15.5, "largest_n3r_pm_per_V": 248, "largest_n3r_over_the_permittivity_along_the_field_pm_per_V": 5.54, "of_the_largest_r": {"light_polarised": "at θ = 59° from z and φ = 0° from x", "field": "at θ = 40° from z and φ = 0° from x", "electrons_part_pm_per_V": 1.47, "ions_part_pm_per_V": 14.0, "clamped_permittivity_along_the_field": 46.6, "vibrations_that_give_most": [{"frequency_cm-1": 158, "part_pm_per_V": 6.56, "kinetic_energy": "55% on O, 28% on Ge and 17% on Nb"}, {"frequency_cm-1": 134, "part_pm_per_V": 2.07, "kinetic_energy": "50% on O, 31% on Ge and 20% on Nb"}, {"frequency_cm-1": 274, "part_pm_per_V": 1.93, "kinetic_energy": "77% on O and 18% on Nb"}]}, "of_the_largest_n3r_over_the_permittivity": {"light_polarised": "at θ = 57° from z and φ = 0° from x", "field": "at θ = 74° from z and φ = 0° from x", "refractive_index": 2.523, "r_pm_per_V": 12.7, "electrons_part_pm_per_V": 1.24, "ions_part_pm_per_V": 11.5, "clamped_permittivity_along_the_field": 36.8, "vibrations_that_give_most": [{"frequency_cm-1": 158, "part_pm_per_V": 5.52, "kinetic_energy": "55% on O, 28% on Ge and 17% on Nb"}, {"frequency_cm-1": 134, "part_pm_per_V": 2.22, "kinetic_energy": "50% on O, 31% on Ge and 20% on Nb"}]}, "r_pm_per_V": {"r13": 7.62, "r53": 7.38, "r11": 6.23, "r51": 5.56, "r62": 3.52, "r42": 2.29, "r31": 1.48, "r21": 1.19, "r23": 1.05, "r33": -0.74}, "electrons_parts_pm_per_V": {"r13": 0.59, "r53": 0.63, "r11": 0.27, "r51": 0.64, "r62": 0.2, "r42": -0.08}, "ions_parts_pm_per_V": {"r13": 7.03, "r53": 6.75, "r11": 5.96, "r51": 4.91, "r62": 3.32, "r42": 2.37}, "refractive_indices_for_light_polarised": {"at θ = 37° from z and φ = 180° from x": 2.329, "along b": 2.397, "at θ = 53° from z and φ = 0° from x": 2.523}}, "ground_state": {"method": "r²SCAN", "program": "dft", "energy_above_hull_meV_per_atom": 17, "magnetic_order": "none"}, "notes_on_the_results": {"notes": ["The electrons' response keeps r²SCAN's own gap, which is about 2.1 eV on its k-mesh, though a mesh can miss the band edges. The cell is clamped, as above its acoustic resonances, so the part that a piezoelectric strain adds is left out.", "The product n³r is largest for about the same light and field as r."]}, "run_times": {"this_property": ["r²SCAN DFPT Raman tensors and χ⁽²⁾ with their ground state (18 atoms, 36 k-points, further k-points of its own for the field's response): 2.9 min on 16 vCPUs (AMD EPYC).", "r²SCAN DFPT Γ-point phonons, permittivity and Born charges with their ground state (18 atoms, 72 k-points, further k-points of its own for the field's response): 89 s on 16 vCPUs (AMD EPYC).", "Together these used 70 vCPU-minutes."]}}